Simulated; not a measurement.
{"formula": "Ti3Nb3Sb2", "space_group": "Pmm2", "property": "magnetic moments under pressure", "method": {"name": "r²SCAN, from cells of slightly less and more volume with the shape and atoms relaxed, at 0 K", "program": "dft", "known_error": "In our tests of r²SCAN on three strongly magnetic metals, the net moment's fall with pressure was within 12% of the measured one in two of them, but three times too small in YFe₂, and in 29 crystals whose d ln m/d ln V was 1 or more, another meta-GGA found no magnetic order in half, and typically differed by a factor of two in the rest."}, "notes": ["The values leave out spin–orbit coupling."], "caution": "The crystal's structure or ground state is in some doubt; see the notes after the results.", "values": {"log_moment_slope_with_log_volume": 7.91, "hydrostatic_bulk_modulus_GPa": 147}, "structure": {"cell": {"a": 5.27, "b": 5.251, "c": 5.218}, "sites": [["Ti", "1a", 0, 0, 0], ["Ti", "2f", 0.2514, 0.5, 0.256], ["Nb", "1a", 0, 0, 0.4973], ["Nb", "2h", 0.5, 0.2552, 0.744], ["Sb", "1b", 0, 0.5, 0.7562], ["Sb", "1c", 0.5, 0, 0.2435]], "relaxed_in": "r²SCAN", "starting_structure": "a calculated one from the Open Quantum Materials Database"}, "ground_state": {"method": "r²SCAN", "program": "dft", "energy_above_hull_meV_per_atom": 23, "magnetic_order": "antiferromagnetic"}, "notes_on_the_results": {"notes": ["With 2% less and more volume (steps of 0.02 in ln V), and the shape and atoms relaxed, in the same magnetic order, the pressure changes by +3.07 and −2.83 GPa, which is a bulk modulus of 147 GPa. Each 1% of volume changes a by 0.35%, b by 0.36% and c by 0.29%.", "The integral of the spin density's size, which is 0.16 μB per atom, changes by −17.51% when squeezed and by +14.14% when stretched, so d ln m/d ln V is 7.91.", "The remaining notes are on the crystal's structure and ground state.", "Another structure of this formula, one from OQMD in space group R32, lies 19 meV per atom below the crystal.", "Only some starts reach its moments, and DFT often gives such a metal moments that the real one lacks, so this one's may not be real."]}, "run_times": {"this_property": ["r²SCAN relaxation in a fixed cell, 8 runs (16 atoms, 300 k-points, spin-polarised): from 2.4 min (3 steps) to 3.6 min (5 steps) on 16 vCPUs, summing to 23 min."]}}